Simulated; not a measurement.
{"formula": "Sc12C5N", "space_group": "C2/m", "property": "relaxed structure and formation energy", "method": {"name": "r²SCAN", "program": "dft", "known_error": "On alloys and other crystals with few anions or none in our tests, it missed measured formation enthalpies by 0.05 eV per atom and volumes by 1.5% on average. Its competing phases and elements may have used one too. Put on one zero, their energies agreed within 0.13 meV per atom in nine of ten, but about one magnetic run in fifty ended in another state."}, "notes": ["A learned potential took the relaxation's first steps, and DFT finished it. No distortion of lower symmetry was looked for, except any that an order of spins or orbitals brings, so the crystal may be unstable against one.", "The hull is built from a list of measured and predicted phases of these elements, in the same method. Most of those were relaxed by a learned potential and then loosely by DFT, which in a few left the potential's cell as it was.", "In our tests the cohesive energies of 22 transition metals missed by 0.4 eV per atom on average, and a compound carries its elements' errors in proportion.", "The states at the Fermi level are averaged over about 0.1 eV.", "A label such as Sc1 counts that element's sites, in the structure's order.", "Our list of phases has no other structure of this formula, so none was compared."], "caution": "Some of these results are doubtful; see the notes after them.", "values": {"formation_energy_eV_per_atom": -0.713, "energy_above_hull_meV_per_atom": 14, "cohesive_energy_eV_per_atom": 5.78, "band_gap_eV": 0.0, "states_at_fermi_level_per_eV_per_atom": 0.41, "unenhanced_sommerfeld_coefficient_mJ_per_K2_per_mol_of_atoms": 0.97, "density_g_per_cm3": 3.23, "volume_Å3_per_atom": 17.53, "magnetic_order": "ferrimagnetic", "kind_of_order_is_decided_in_this_method": true, "net_moment_μB_per_formula_unit": 0.49, "dimensions_of_bonding": 3, "is_polar": false, "nearest_neighbours_Å": {"Sc–N": 2.26, "Sc–C": 2.27}, "neighbours": {"Sc1 and Sc3": "1 N at 2.26 Å, 2 C at 2.28 Å and 12 Sc at 3.11 to 3.63 Å", "Sc2 and Sc4": "3 C at 2.27 to 2.28 Å and 12 Sc at 3.11 to 3.63 Å", "C1, C2 and C3": "6 Sc at 2.27 to 2.28 Å [CSc₆ octahedron, angles 86 to 94°]", "N": "6 Sc at 2.26 Å [NSc₆ octahedron, angles 87 to 93°]"}, "lowest_mixture_of_other_formulas": [{"formula": "Sc2C", "space_group": "R-3m", "share_of_atoms": 0.833, "formation_energy_eV_per_atom": -0.579, "structure_is_by_analogy": true}, {"formula": "Sc6N5", "space_group": "C2/m", "share_of_atoms": 0.122, "formation_energy_eV_per_atom": -2.002, "structure_is_from": "Alexandria"}, {"formula": "Sc", "share_of_atoms": 0.044}], "energy_above_that_mixture_meV_per_atom": 14}, "structure": {"cell": {"a": 5.738, "b": 9.938, "c": 11.229, "beta": 99.8}, "sites": [["Sc", "4i", 0.1326, 0, 0.3888], ["Sc", "4i", 0.297, 0, 0.8887], ["Sc", "8j", 0.1281, 0.3348, 0.3888], ["Sc", "8j", 0.2041, 0.1663, 0.1112], ["C", "2a", 0, 0, 0], ["C", "4g", 0, 0.3332, 0], ["C", "4h", 0, 0.1667, 0.5], ["N", "2d", 0, 0.5, 0.5]], "relaxed_in": "r²SCAN", "before_relaxation": {"source": "a calculated one from the Alexandria database", "space_group": "C2/m", "cell": {"a": 5.737, "b": 9.937, "c": 11.276, "beta": 99.7}, "sites": [["Sc", "4i", 0.133, 0, 0.3893], ["Sc", "4i", 0.2971, 0, 0.889], ["Sc", "8j", 0.1285, 0.3348, 0.3893], ["Sc", "8j", 0.2038, 0.1664, 0.111], ["C", "2a", 0, 0, 0], ["C", "4g", 0, 0.3333, 0], ["C", "4h", 0, 0.1667, 0.5], ["N", "2d", 0, 0.5, 0.5]]}}, "notes_on_the_results": {"notes": ["The formation energy is relative to hcp Sc (ferromagnetic in r²SCAN, unlike the real metal; the moments lower it by about 40 meV per atom), graphite and N₂ molecules.", "The relaxed crystal is itself among the listed phases, one from Alexandria.", "DFT often gives a metal weak moments that the real one lacks, so this one's may not be real."]}, "run_times": {"relaxation_and_ground_state": ["The learned potential PET-MAD, first guess at the structure, which DFT may not use (18 atoms): 14 s on 4 vCPUs (Intel Xeon).", "r²SCAN single point (18 atoms, 32 k-points, spin-polarised): 33 s on 4 vCPUs (AMD EPYC).", "r²SCAN single point, 12 runs: from 8 s (18 atoms, 144 k-points, light settings) to 64 s (18 atoms, 144 k-points, spin-polarised, light settings) on 16 vCPUs (AMD EPYC), summing to 6.0 min.", "r²SCAN relaxation, 3 runs (18 atoms): from 9 s (147 k-points, 4 steps) to 33 s (147 k-points, spin-polarised, 5 steps) on 16 vCPUs (AMD EPYC), summing to 57 s.", "r²SCAN single point with band energies (18 atoms, 300 k-points, bands at 223 k-points, spin-polarised): 92 s on 16 vCPUs (AMD EPYC).", "Together these used 2.3 vCPU-hours."]}}